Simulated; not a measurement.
{"formula": "Ba5Y8Zn4O21", "space_group": "I4/m", "property": "effective masses", "method": {"name": "r²SCAN without spin–orbit coupling or phonons, as the bare bands' conductivity masses, averaged over each edge's carriers at 300 K", "program": "The DFT code and BoltzTraP2 26.3.1", "known_error": "In our tests against HSE06 with spin–orbit coupling, r²SCAN's mean masses were 8% off for the electrons of 12 semiconductors and 13% off for the holes of nine, which were mostly too light."}, "notes": ["A carrier's mass is the harmonic mean over directions.", "The distance to the next band is the least at one k-point, among the states within 0.1 eV of the edge.", "Coordinates of k are in the reciprocal axes of the conventional cell.", "The remaining notes are on the crystal's structure and ground state.", "The gap in r²SCAN is typically 20 to 30% too narrow, by our tests."], "structure": {"cell": {"a": 13.761, "c": 5.707}, "sites": [["Ba", "2a", 0, 0, 0], ["Ba", "8h", 0.1391, 0.4652, 0], ["Y", "8h", 0.1674, 0.7523, 0], ["Y", "8h", 0.3573, 0.5883, 0], ["Zn", "8h", 0.0408, 0.2511, 0], ["O", "2b", 0, 0, 0.5], ["O", "8h", 0.0367, 0.6283, 0], ["O", "16i", 0.0475, 0.8219, 0.2489], ["O", "16i", 0.1474, 0.2584, 0.2468]], "relaxed_in": "r²SCAN", "starting_structure": "a calculated one from the Materials Project"}, "values": {"electron_mass_mₑ": 2.4, "electron_masses_by_direction_mₑ": {"in the ab plane": 6.8, "along c": 1.1}, "electron_density_of_states_mass_mₑ": 3.5, "effective_density_of_conduction_states_at_300_K_per_cm3": 1.6e+20, "conduction_bottom_at": "zone-boundary point k = (0.5, 0.5, 0)", "distance_to_the_next_conduction_band_eV": 0.33, "hole_mass_mₑ": 1.6, "hole_masses_by_direction_mₑ": {"in the ab plane": 6.2, "along c": 0.65}, "hole_density_of_states_mass_mₑ": 2.5, "effective_density_of_valence_states_at_300_K_per_cm3": 9.9e+19, "valence_top_at": "zone-boundary point k = (1, 0, 0)", "distance_to_the_next_valence_band_eV": 0.01}, "ground_state": {"method": "r²SCAN", "program": "dft", "energy_above_hull_meV_per_atom": 0, "magnetic_order": "none"}, "run_times": {"this_property": ["r²SCAN single point with band energies, 5 runs (38 atoms, 24 k-points): from 20 s (bands at 28 k-points) to 71 s (bands at 320 k-points) on 16 vCPUs (AMD EPYC), summing to 4.0 min.", "BoltzTraP2, band interpolation and Boltzmann transport (38 atoms, 12 bands, 373 irreducible k-points): 4 s on 4 vCPUs (AMD EPYC).", "Together these used 64 vCPU-minutes."]}}